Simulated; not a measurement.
{"formula": "IrV3O9", "space_group": "C2/c", "property": "spin–orbit splittings at the band edges", "method": {"name": "r²SCAN with spin–orbit coupling", "program": "dft", "known_error": "In our tests on 11 semiconductors with no atom heavier than tellurium, r²SCAN's split-off energies were typically 5% under the measured ones (in Carrier and Wei, arXiv:cond-mat/0403409), while its gaps are usually too narrow, and its spin splittings have had only one test against measurement (Sakano et al., arXiv:1205.3005)."}, "notes": ["The bands, and so the gap, were made self-consistent with spin–orbit coupling, with no atom moved.", "The crystal has an inversion, which with time reversal keeps every level twofold, so no band's spins are split.", "Coordinates of k are in the reciprocal axes of the conventional cell.", "The remaining notes are on the crystal's structure and ground state.", "In our tests on oxides, the gap in r²SCAN with a U missed measured ones by 0.5 eV on average, and was about as often too wide as too narrow."], "structure": {"cell": {"a": 14.066, "b": 6.984, "c": 10.05, "beta": 125.99}, "sites": [["Ir", "4c", 0.25, 0.25, 0], ["V", "4e", 0, 0.4751, 0.25], ["V", "8f", 0.1223, 0.1002, 0.1815], ["O", "4a", 0, 0, 0], ["O", "8f", 0.0734, 0.3271, 0.1958], ["O", "8f", 0.1023, 0.3916, 0.9099], ["O", "8f", 0.1619, 0.0391, 0.8421], ["O", "8f", 0.2319, 0.1254, 0.1618]], "relaxed_in": "r²SCAN+U (U = 1 eV on V)", "starting_structure": "a calculated one from the Alexandria database"}, "values": {"r²SCAN_gap_without_the_coupling_eV": 0.74, "r²SCAN_gap_with_the_coupling_eV": 0.67, "valence_top_at": "zone-boundary point k = (0.5, 0.5, −0.5)", "conduction_bottom_at": "Γ", "valence_spin_splitting_meV": 0, "valence_spin_splitting_coefficient_α_eV_Å": 0, "conduction_spin_splitting_meV": 0, "conduction_spin_splitting_coefficient_α_eV_Å": 0}, "ground_state": {"method": "r²SCAN+U", "program": "dft", "energy_above_hull_meV_per_atom": 17, "magnetic_order": "none"}, "notes_on_the_results": {"notes": ["Without the coupling, the valence edge at the zone-boundary point k = (0.5, 0.5, −0.5) has three levels within 422 meV. With it, the second pair of levels there lies 274 meV lower than the first, and the third 603 meV lower. The closest fit to one threefold level has a split-off energy of 370 meV. That doesn't count as a value, since levels so far apart may be unrelated, and fit by chance.", "Without the coupling, the conduction edge isn't a threefold level that lies clear of the other bands, so it gets no split-off energy."]}, "run_times": {"this_property": ["r²SCAN single point, 2 runs (26 atoms): 9 s (30 k-points) and 33 s (108 k-points) on 4 vCPUs.", "r²SCAN single point with band energies (26 atoms, 60 k-points, bands at 107 k-points): 3 s on one H100 GPU.", "r²SCAN single point with band energies (26 atoms, 60 k-points, bands at 21 k-points): 19 s on 4 vCPUs (Intel Xeon 6975P-C).", "r²SCAN+SOC single point with band energies (26 atoms, 45 k-points, with a search for the band edges over many further k-points): 29 s on 16 vCPUs (AMD EPYC).", "Together these used 12 vCPU-minutes and 3 s of an H100."]}}